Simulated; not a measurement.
{"formula": "K2Sb(SO4)F3", "space_group": "P2_12_12_1", "property": "Bader charges", "method": {"name": "r²SCAN, with Bader's analysis of the density", "program": "our DFT code", "known_error": "In our tests on over 100 crystals, our DFT code's and VASP's mean charges of an element differed by 0.01 e in the median, and by about 0.3 e at most, in perchlorates, where our DFT code's match a calculation with all the electrons."}, "notes": ["A Bader charge is not an oxidation state: in a salt it's usually smaller, and in an alloy it also counts how the atoms share the space.", "Our own script averages the atoms' charges, and gives any maximum of the density on a bond between two like atoms of a non-metal or metalloid to those atoms.", "The values leave out spin–orbit coupling.", "The remaining notes are on the crystal's structure and ground state.", "The gap in r²SCAN is typically 20 to 30% too narrow, by our tests."], "structure": {"cell": {"a": 5.675, "b": 9.027, "c": 14.023}, "sites": [["K", "4a", 0.004, 0.0007, 0.1886], ["K", "4a", 0.0213, 0.8178, 0.8873], ["Sb", "4a", 0.0295, 0.4432, 0.0236], ["S", "4a", 0.0299, 0.7041, 0.6597], ["O", "4a", 0.0824, 0.62, 0.5694], ["O", "4a", 0.0837, 0.348, 0.8688], ["O", "4a", 0.1351, 0.1184, 0.7824], ["O", "4a", 0.2505, 0.7339, 0.7112], ["F", "4a", 0.0493, 0.5959, 0.1284], ["F", "4a", 0.2128, 0.0781, 0.5355], ["F", "4a", 0.2422, 0.5828, 0.9599]], "relaxed_in": "r²SCAN", "starting_structure": "a measured one from the Crystallography Open Database"}, "values": {"mean_charges_e": {"K": 0.91, "Sb": 2.17, "S": 4.04, "O": -1.43, "F": -0.77}, "mean_basin_volumes_Å3": {"K": 19.9, "Sb": 19.3, "S": 3.6, "O": 17.2, "F": 16.0}}, "ground_state": {"method": "r²SCAN", "program": "our DFT code", "energy_above_hull_meV_per_atom": 0, "magnetic_order": "none"}, "run_times": {"this_property": ["Our DFT code, r²SCAN single point with Bader charges (44 atoms, 60 k-points): 57 s on 16 vCPUs (AMD EPYC)."]}}